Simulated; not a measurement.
{"formula": "Ti5GaAl2", "space_group": "I4/mmm", "property": "optical response and colour of a metal", "method": {"name": "r²SCAN", "program": "dft", "known_error": "In our tests on 21 metals, its reflectance near 633 nm missed the measured one by 4 percentage points in the median, but by 19 to 28 in copper, TiN and AuAl₂, and in an earlier test by 38 in VN."}, "notes": ["The spectrum is that of independent particles, without local fields or spin–orbit coupling. The free electrons' damping isn't calculated, but taken as 0.1 eV. The transitions between bands are smeared by 0.1 eV, and their lifetimes, which would smooth peaks and dips, are left out.", "A reflectance is a flat surface's at normal incidence, and the colour is that of its mirror reflection in daylight. They and ε are means over polarisations. The film is free-standing and has that mean ε, and the sunlight is AM1.5G. The sphere is far smaller than the wavelength, and a value for a range is a mean over photon energy. The dip is the lowest clear local minimum from 390 to 750 nm, and its place is only rough.", "The lowest plasmon is taken as the first energy at which ε₁ rises through zero with an ε₂ under 2, or under 5 if that zero is sharp. The strongest peak of energy loss can lie far higher. Over 8 eV ε₁ often grazes zero, so the plasmon can be many eV wide, and another zero could have counted. Its energy hasn't been tested against measurement."], "structure": {"cell": {"a": 3.953, "c": 16.496}, "sites": [["Ti", "2a", 0, 0, 0], ["Ti", "8g", 0, 0.5, 0.125], ["Ga", "2b", 0, 0, 0.5], ["Al", "4e", 0, 0, 0.2494]], "relaxed_in": "r²SCAN", "starting_structure": "a calculated one from the Alexandria database"}, "values": {"unscreened_plasma_energy_of_free_electrons_eV": 3.25, "least_unscreened_plasma_energy_over_polarisations_eV": 2.53, "polarisation_of_plasmon_and_onset": "across c", "lowest_plasmon_eV": 16.56, "interband_onset_eV": null, "reflectance_percent": {"450 nm": 53, "550 nm": 50, "633 nm": 54, "650 nm": 55}, "permittivity_at_633_nm": {"ε1": -1.7, "ε2": 18}, "dip_in_reflectance": {"wavelength_nm": 560, "reflectance_percent": 50}, "interband_ε2": {"0.5 eV": 63, "0.75 eV": 54, "1 eV": 51, "1.25 eV": 31, "1.5 eV": 27, "2 eV": 17, "3 eV": 15, "5 eV": 8.8}, "plasmonic_quality_−ε1/ε2_at_633_nm": 0.1, "colour_CIELAB": {"L*": 77, "a*": 1, "b*": -2, "C*": 2}, "sunlight_absorbed_by_an_opaque_piece_percent": 41, "daylight_through_a_10_nm_film_percent": 25, "width_of_hyperbolic_range_eV": 0.0, "absorption_of_a_small_sphere_in_water_um2_per_um3": {"400 to 700 nm": 15, "700 to 1350 nm": 4.8}, "mean_interband_ε2_from_800_to_2500_nm": 44}, "ground_state": {"method": "r²SCAN", "program": "dft", "energy_above_hull_meV_per_atom": 29, "magnetic_order": "none"}, "notes_on_the_results": {"notes": ["The free electrons' plasma energy is 3.25 eV (3.6 across c and 2.5 along c). The plasmon is given for light polarised across c, where the crystal conducts best. That polarisation's ε₁ first rises through zero at 2.04 eV, but with an ε₂ of 17 that is too damped to count as a plasmon. The lowest zero that is sharp, or has little loss, is the plasmon at 16.56 eV.", "For light polarised across c, the ε₂ of the transitions between bands is already over 1 at 0.3 eV, the lowest energy that is looked at, so no onset is given. A clear window, in which it stays under 1 just above the plasmon, is looked for only where the plasmon lies under 5 eV.", "The absorption of a small sphere of it in water has no strong, clear peak between 0.5 and 5 eV, but rises to 53 μm² per μm³ by 5 eV. The sphere's plasmon needs ε₁ near −3.5 and a small ε₂.", "From 0.33 eV to 0.94 eV, ε₁ is negative for one polarisation and positive for another, and that is the widest of several such stretches. But to count as hyperbolic it has to be larger in size than ε₂ in both, and no such range is 0.05 eV wide. Within that stretch it comes nearest at 0.57 eV, where ε is −27 + 62i across c and 28 + 64i along c."]}, "run_times": {"this_property": ["r²SCAN single point with independent-particle optics (8 atoms, 512 k-points, 106 bands, k·p interpolation between the k-points): 71 s on 4 vCPUs (AMD EPYC)."]}}